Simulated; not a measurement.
{"material": "amorphous Zr₀.₉P₀.₁O₂.₀₅ on Si", "family": "amorphous insulators on silicon, germanium and other cubic channels", "design": {"channel": "Si", "host": "Zr", "guest": "P", "share": 0.1, "nitrogen": 0}, "what": "one periodic stack of amorphous Zr₀.₉P₀.₁O₂.₀₅ and Si(001), with two interfaces", "formula": "Zr33O92P4Si88", "method": "A stack is periodic, with two abrupt interfaces on Si(001), and has no native oxide, interlayer, hydrogen or fixed charge. The insulator has just enough extra anions to take the electrons of the faces' cut bonds. The insulator was melted and quenched between the faces by the learned potential PET-MAD, with every mass set to 25 u, under restraints that keep the channel whole, its back bonds free of anions, the anions apart and the film unpolarised. Then r²SCAN relaxed it for up to about eight steps at one k-point, with the channel's inner planes held, and lined up the two sides by the potentials at their atoms. The insulator's edges are medians over 6 cells of the glass alone, which PET-MAD quenched and r²SCAN relaxed. They are from PBE0 with 1/ε∞ of exact exchange, in one snapshot of PET-MAD's zero-point and 300 K vibrations. The channel's edges are HSE06's at r²SCAN's lattice, with the valence edge raised as spin–orbit coupling raises r²SCAN's. The code is our DFT code, but for the channel's lattice and spin–orbit shift and the glass's ε∞, which are VASP's.", "check_against_measurements": {"summary": "This method failed its check, against internal photoemission from one group on 12 channels and photoemission from seven groups on silicon. Between channels, a change in the insulator's conduction edge over the channel's valence edge was 0.68 eV off (root mean square), where 0.5 was allowed and predicting no change gives 0.70. A change of insulator was 0.69 eV off for electrons, against 0.64, and 0.87 for holes, against 0.92. Without silica, both were about twice as far off as predicting no change. Against internal photoemission, the conduction edges of insulators other than silica lay 0.5 eV too low on silicon, on average, and 0.5 eV too high on germanium. Barriers for holes were 0.7 eV too high on average, and Al₂O₃'s and HfO₂'s on silicon 0.9 to 2.3 eV too high. Nine of the alloy channels weren't compared, SiGe among them. The channel's gap, which the barrier for electrons subtracts, is unchecked, as are the density, the permittivity and the bonds.", "properties": {}}, "caveats": ["The potential feels no long-range field, and it sets where the ions near the interface end up, and so the interface's dipole. Melting eight pairs again in r²SCAN moved their mean barriers by up to 0.7 eV, and the standard errors leave that out.", "A stack has a gap if r²SCAN gives it over 0.3 eV at its one k-point. The others are averaged in, and the mean is unsound if they are the majority.", "By our own rule, a cell is partly crystallised if its cations' strongest Bragg peak is over half a perfect crystal's. Glassy ones have 0.15 to 0.4 of it, and some lie between.", "The hybrid's gaps of these glasses can miss those of real films by about 2 eV either way. Silica's is 9.9 eV against a measured 8.9 (Afanas'ev and Stesmans, 2000)."], "why_null": "On silicon, melts by this potential put the conduction edges of Al₂O₃, AlN and ZrO₂ 0.9 to 1.7 eV below those from internal photoemission, so such melts' barriers are left null where the cations are mostly Al or mostly Zr.", "against_photoemission": "This very pair wasn't compared. In the check's ZrO₂ on Si, the insulator's conduction edge over the channel's valence edge is 0.57 eV below the median of 3 series of measurements (whose values span 1.0 eV), and the barrier for holes is 0.30 eV above the median of 3 series of measurements (whose values span 0.6 eV). This design may miss by another amount.", "this_stack": {"electron_barrier_ev": null, "hole_barrier_ev": null, "r2scan_gap_at_one_k_point_ev": 0.231}, "mean_of_all_stacks": {"electron_barrier_ev": null, "hole_barrier_ev": null, "percent_with_a_gap": 90.0}, "partly_crystallised": false, "strongest_bragg_peak_of_the_cations": 0.217, "mean_atom_of_the_channel_faces": {"bonds_to_insulator_anions": 2.0, "bonds_to_insulator_cations": 0.0, "bonds_along_the_face": 0.0, "share_with_under_four_bonds": 0.0}, "largest_force_left_ev_angstrom": 0.078, "quench_ps": 14.1, "structure_from_learned_potential": {"lattice_angstrom": [[10.88, 0.0, 0.0], [0.0, 10.88, 0.0], [0.0, 0.0, 31.291]], "sites_fractional": [["Si", 0.9788, 0.9885, 0.4359], ["Si", 0.2763, 0.2707, 0.4307], ["Si", 0.981, 0.4836, 0.4334], ["Si", 0.2724, 0.7874, 0.442], ["Si", 0.4887, 0.9891, 0.4441], ["Si", 0.7765, 0.2787, 0.4358], ["Si", 0.4743, 0.4826, 0.4381], ["Si", 0.7687, 0.7823, 0.4334], ["Si", 0.127, 0.3786, 0.3906], ["Si", 0.3875, 0.1249, 0.3923], ["Si", 0.1306, 0.8843, 0.3941], ["Si", 0.3719, 0.6336, 0.396], ["Si", 0.6253, 0.3818, 0.3939], ["Si", 0.8745, 0.1307, 0.3916], ["Si", 0.6217, 0.8856, 0.3928], ["Si", 0.8718, 0.6284, 0.3919], ["Si", 0.0028, 0.2508, 0.3478], ["Si", 0.2541, 0.0049, 0.3488], ["Si", 0.0049, 0.753, 0.3498], ["Si", 0.2523, 0.5071, 0.3489], ["Si", 0.5068, 0.2525, 0.3485], ["Si", 0.7494, 0.0045, 0.3482], ["Si", 0.5008, 0.7516, 0.35], ["Si", 0.7487, 0.5032, 0.3483], ["Si", 0.125, 0.125, 0.3042], ["Si", 0.375, 0.375, 0.3042], ["Si", 0.125, 0.625, 0.3042], ["Si", 0.375, 0.875, 0.3042], ["Si", 0.625, 0.125, 0.3042], ["Si", 0.875, 0.375, 0.3042], ["Si", 0.625, 0.625, 0.3042], ["Si", 0.875, 0.875, 0.3042], ["Si", 0.0, 0.0, 0.2608], ["Si", 0.25, 0.25, 0.2608], ["Si", 0.0, 0.5, 0.2608], ["Si", 0.25, 0.75, 0.2608], ["Si", 0.5, 0.0, 0.2608], ["Si", 0.75, 0.25, 0.2608], ["Si", 0.5, 0.5, 0.2608], ["Si", 0.75, 0.75, 0.2608], ["Si", 0.125, 0.375, 0.2173], ["Si", 0.375, 0.125, 0.2173], ["Si", 0.125, 0.875, 0.2173], ["Si", 0.375, 0.625, 0.2173], ["Si", 0.625, 0.375, 0.2173], ["Si", 0.875, 0.125, 0.2173], ["Si", 0.625, 0.875, 0.2173], ["Si", 0.875, 0.625, 0.2173], ["Si", 0.0, 0.25, 0.1738], ["Si", 0.25, 0.0, 0.1738], ["Si", 0.0, 0.75, 0.1738], ["Si", 0.25, 0.5, 0.1738], ["Si", 0.5, 0.25, 0.1738], ["Si", 0.75, 0.0, 0.1738], ["Si", 0.5, 0.75, 0.1738], ["Si", 0.75, 0.5, 0.1738], ["Si", 0.125, 0.125, 0.1304], ["Si", 0.375, 0.375, 0.1304], ["Si", 0.125, 0.625, 0.1304], ["Si", 0.375, 0.875, 0.1304], ["Si", 0.625, 0.125, 0.1304], ["Si", 0.875, 0.375, 0.1304], ["Si", 0.625, 0.625, 0.1304], ["Si", 0.875, 0.875, 0.1304], ["Si", 0.9981, 0.9997, 0.0867], ["Si", 0.2496, 0.2503, 0.0876], ["Si", 0.0029, 0.497, 0.0863], ["Si", 0.2435, 0.756, 0.0881], ["Si", 0.5048, 0.9949, 0.088], ["Si", 0.7444, 0.2561, 0.0879], ["Si", 0.5016, 0.5, 0.0873], ["Si", 0.7509, 0.7496, 0.0854], ["Si", 0.1282, 0.3688, 0.0419], ["Si", 0.3785, 0.1237, 0.0484], ["Si", 0.1199, 0.8776, 0.0416], ["Si", 0.3728, 0.6287, 0.0489], ["Si", 0.624, 0.3805, 0.0417], ["Si", 0.867, 0.1261, 0.0474], ["Si", 0.6263, 0.8735, 0.0412], ["Si", 0.8773, 0.6232, 0.0432], ["Si", 0.9746, 0.2598, 0.0031], ["Si", 0.2732, 0.9878, 0.0039], ["Si", 0.0223, 0.7225, 0.9992], ["Si", 0.2402, 0.5202, 0.0039], ["Si", 0.5104, 0.2322, 0.0034], ["Si", 0.7244, 0.0307, 0.0013], ["Si", 0.4703, 0.7686, 0.003], ["Si", 0.7766, 0.4798, 0.9984], ["Zr", 0.1644, 0.467, 0.597], ["O", 0.5697, 0.3658, 0.6511], ["P", 0.2225, 0.1432, 0.8133], ["O", 0.8295, 0.4909, 0.6366], ["O", 0.9789, 0.8044, 0.5381], ["Zr", 0.6321, 0.6405, 0.5189], ["O", 0.6939, 0.6035, 0.5834], ["Zr", 0.6826, 0.8225, 0.8337], ["O", 0.5684, 0.267, 0.8051], ["O", 0.986, 0.596, 0.8772], ["O", 0.7151, 0.4316, 0.846], ["O", 0.6, 0.9987, 0.7057], ["O", 0.495, 0.746, 0.544], ["O", 0.1455, 0.6094, 0.6451], ["O", 0.4381, 0.7021, 0.8592], ["Zr", 0.0892, 0.4269, 0.8593], ["O", 0.4358, 0.1993, 0.882], ["O", 0.0076, 0.0365, 0.4834], ["O", 0.5753, 0.1122, 0.6066], ["O", 0.0076, 0.1895, 0.9598], ["O", 0.6437, 0.9611, 0.8751], ["O", 0.3545, 0.096, 0.7999], ["Zr", 0.7541, 0.6763, 0.6436], ["O", 0.7869, 0.907, 0.7885], ["Zr", 0.556, 0.1198, 0.847], ["O", 0.0928, 0.3373, 0.6355], ["O", 0.8578, 0.6428, 0.787], ["O", 0.4627, 0.2401, 0.5396], ["Zr", 0.7563, 0.0267, 0.7387], ["O", 0.4436, 0.6813, 0.635], ["Zr", 0.077, 0.6584, 0.5229], ["O", 0.0832, 0.8261, 0.8253], ["Zr", 0.7438, 0.3859, 0.6797], ["O", 0.6954, 0.3082, 0.5694], ["O", 0.8815, 0.8759, 0.4434], ["O", 0.317, 0.1811, 0.6057], ["Zr", 0.9781, 0.5255, 0.7636], ["O", 0.487, 0.701, 0.9577], ["O", 0.7255, 0.2278, 0.4806], ["Zr", 0.9765, 0.9648, 0.8038], ["O", 0.0427, 0.6368, 0.7156], ["O", 0.2371, 0.0534, 0.9595], ["O", 0.3568, 0.4313, 0.6174], ["O", 0.1149, 0.3844, 0.7328], ["Zr", 0.0547, 0.2625, 0.6886], ["Zr", 0.3697, 0.6332, 0.9135], ["O", 0.0152, 0.9666, 0.9106], ["O", 0.8775, 0.2602, 0.6888], ["O", 0.2062, 0.7454, 0.4854], ["O", 0.7942, 0.0464, 0.5493], ["O", 0.8781, 0.3706, 0.9942], ["O", 0.3721, 0.376, 0.4493], ["O", 0.7598, 0.7664, 0.7044], ["O", 0.175, 0.2988, 0.9024], ["O", 0.7172, 0.179, 0.876], ["Zr", 0.2647, 0.6976, 0.8266], ["O", 0.2296, 0.1947, 0.4719], ["O", 0.6368, 0.5698, 0.6846], ["O", 0.5452, 0.0444, 0.4876], ["O", 0.2241, 0.6312, 0.5638], ["Zr", 0.9825, 0.943, 0.6734], ["O", 0.1432, 0.0839, 0.5539], ["O", 0.2238, 0.2861, 0.8137], ["P", 0.0715, 0.6948, 0.6722], ["O", 0.751, 0.5249, 0.9503], ["Zr", 0.8136, 0.5253, 0.8899], ["Zr", 0.8106, 0.4592, 0.5679], ["O", 0.7874, 0.9927, 0.9571], ["O", 0.8884, 0.3729, 0.4476], ["O", 0.3712, 0.8785, 0.9936], ["Zr", 0.8203, 0.0207, 0.8952], ["O", 0.8601, 0.8579, 0.8633], ["O", 0.7813, 0.1551, 0.7832], ["O", 0.1233, 0.0893, 0.7841], ["O", 0.038, 0.5499, 0.4744], ["O", 0.9465, 0.739, 0.6509], ["O", 0.1437, 0.5548, 0.8002], ["O", 0.2046, 0.363, 0.5467], ["O", 0.4797, 0.4832, 0.8912], ["O", 0.4343, 0.285, 0.9641], ["O", 0.305, 0.9057, 0.6043], ["O", 0.3771, 0.5523, 0.8026], ["O", 0.1344, 0.6229, 0.9936], ["Zr", 0.122, 0.1157, 0.9165], ["O", 0.1145, 0.0855, 0.6753], ["Zr", 0.2735, 0.2096, 0.5327], ["O", 0.5228, 0.5366, 0.4828], ["O", 0.3302, 0.852, 0.7978], ["Zr", 0.7153, 0.6378, 0.7446], ["Zr", 0.9654, 0.9841, 0.5433], ["O", 0.2485, 0.5114, 0.8778], ["Zr", 0.3628, 0.743, 0.5835], ["O", 0.6003, 0.7027, 0.7913], ["P", 0.407, 0.9548, 0.7742], ["Zr", 0.4806, 0.2742, 0.6027], ["Zr", 0.5529, 0.5543, 0.8333], ["Zr", 0.4522, 0.5232, 0.6631], ["O", 0.2179, 0.7426, 0.8914], ["O", 0.3089, 0.4933, 0.9589], ["O", 0.5335, 0.9654, 0.8028], ["O", 0.2025, 0.0881, 0.8579], ["Zr", 0.6501, 0.9884, 0.6453], ["O", 0.3385, 0.5383, 0.7117], ["O", 0.6901, 0.6608, 0.8684], ["O", 0.9771, 0.7525, 0.9518], ["O", 0.7071, 0.7566, 0.4792], ["O", 0.0012, 0.5201, 0.5663], ["O", 0.8232, 0.4811, 0.7286], ["O", 0.9488, 0.9811, 0.7383], ["P", 0.5565, 0.3329, 0.7616], ["Zr", 0.3582, 0.347, 0.9095], ["O", 0.9673, 0.3812, 0.8067], ["O", 0.616, 0.1311, 0.9905], ["Zr", 0.6514, 0.1524, 0.5308], ["O", 0.1323, 0.8212, 0.6811], ["O", 0.3811, 0.8865, 0.4548], ["Zr", 0.1965, 0.0429, 0.6138], ["O", 0.7752, 0.5215, 0.5124], ["O", 0.4211, 0.3253, 0.7483], ["O", 0.9343, 0.1066, 0.8483], ["O", 0.6851, 0.8301, 0.6204], ["O", 0.9227, 0.3658, 0.8858], ["Zr", 0.8252, 0.2731, 0.831], ["O", 0.8141, 0.0249, 0.6716], ["Zr", 0.0309, 0.7844, 0.8899], ["O", 0.6409, 0.2805, 0.7279], ["O", 0.592, 0.4697, 0.7704], ["O", 0.0131, 0.9733, 0.6103], ["Zr", 0.2783, 0.4458, 0.7606]]}, "structure_after_r2scan": {"lattice_angstrom": [[10.88, 0.0, 0.0], [0.0, 10.88, 0.0], [0.0, 0.0, 31.291]], "sites_fractional": [["Si", 0.9809, 0.981, 0.4359], ["Si", 0.2785, 0.2644, 0.4298], ["Si", 0.9835, 0.477, 0.432], ["Si", 0.273, 0.7789, 0.4404], ["Si", 0.4918, 0.9785, 0.4414], ["Si", 0.7771, 0.2709, 0.435], ["Si", 0.4773, 0.4773, 0.4367], ["Si", 0.7693, 0.7744, 0.4334], ["Si", 0.129, 0.3727, 0.3895], ["Si", 0.39, 0.1191, 0.3911], ["Si", 0.1308, 0.8784, 0.393], ["Si", 0.3735, 0.6287, 0.3946], ["Si", 0.6269, 0.376, 0.3929], ["Si", 0.877, 0.1246, 0.391], ["Si", 0.6233, 0.8771, 0.3911], ["Si", 0.8745, 0.6245, 0.3913], ["Si", 0.0015, 0.2485, 0.3477], ["Si", 0.2533, 0.0025, 0.3489], ["Si", 0.0036, 0.7512, 0.3495], ["Si", 0.2518, 0.5044, 0.3487], ["Si", 0.5058, 0.2505, 0.3483], ["Si", 0.7492, 0.0018, 0.3484], ["Si", 0.4991, 0.7486, 0.3492], ["Si", 0.7487, 0.5012, 0.3485], ["Si", 0.125, 0.125, 0.3042], ["Si", 0.375, 0.375, 0.3042], ["Si", 0.125, 0.625, 0.3042], ["Si", 0.375, 0.875, 0.3042], ["Si", 0.625, 0.125, 0.3042], ["Si", 0.875, 0.375, 0.3042], ["Si", 0.625, 0.625, 0.3042], ["Si", 0.875, 0.875, 0.3042], ["Si", 0.0, 0.0, 0.2608], ["Si", 0.25, 0.25, 0.2608], ["Si", 0.0, 0.5, 0.2608], ["Si", 0.25, 0.75, 0.2608], ["Si", 0.5, 0.0, 0.2608], ["Si", 0.75, 0.25, 0.2608], ["Si", 0.5, 0.5, 0.2608], ["Si", 0.75, 0.75, 0.2608], ["Si", 0.125, 0.375, 0.2173], ["Si", 0.375, 0.125, 0.2173], ["Si", 0.125, 0.875, 0.2173], ["Si", 0.375, 0.625, 0.2173], ["Si", 0.625, 0.375, 0.2173], ["Si", 0.875, 0.125, 0.2173], ["Si", 0.625, 0.875, 0.2173], ["Si", 0.875, 0.625, 0.2173], ["Si", 0.0, 0.25, 0.1738], ["Si", 0.25, 0.0, 0.1738], ["Si", 0.0, 0.75, 0.1738], ["Si", 0.25, 0.5, 0.1738], ["Si", 0.5, 0.25, 0.1738], ["Si", 0.75, 0.0, 0.1738], ["Si", 0.5, 0.75, 0.1738], ["Si", 0.75, 0.5, 0.1738], ["Si", 0.125, 0.125, 0.1304], ["Si", 0.375, 0.375, 0.1304], ["Si", 0.125, 0.625, 0.1304], ["Si", 0.375, 0.875, 0.1304], ["Si", 0.625, 0.125, 0.1304], ["Si", 0.875, 0.375, 0.1304], ["Si", 0.625, 0.625, 0.1304], ["Si", 0.875, 0.875, 0.1304], ["Si", 0.9978, 0.9995, 0.086], ["Si", 0.2485, 0.251, 0.0868], ["Si", 0.0024, 0.4973, 0.0858], ["Si", 0.2412, 0.757, 0.0871], ["Si", 0.5017, 0.9964, 0.0883], ["Si", 0.7438, 0.2565, 0.0882], ["Si", 0.4993, 0.5018, 0.0869], ["Si", 0.75, 0.75, 0.0855], ["Si", 0.1252, 0.3678, 0.0399], ["Si", 0.3754, 0.1222, 0.0472], ["Si", 0.1154, 0.8761, 0.0387], ["Si", 0.3698, 0.6294, 0.0472], ["Si", 0.6212, 0.3787, 0.0417], ["Si", 0.8649, 0.1263, 0.0471], ["Si", 0.621, 0.8728, 0.0418], ["Si", 0.8757, 0.6234, 0.0425], ["Si", 0.9675, 0.2598, 0.0016], ["Si", 0.2695, 0.9884, 0.0022], ["Si", 0.0161, 0.719, 0.9955], ["Si", 0.236, 0.5217, 0.0025], ["Si", 0.5115, 0.2282, 0.0034], ["Si", 0.7202, 0.0284, 0.0032], ["Si", 0.4657, 0.7723, 0.002], ["Si", 0.7727, 0.4792, 0.9998], ["Zr", 0.1729, 0.4417, 0.5968], ["O", 0.582, 0.331, 0.652], ["P", 0.2297, 0.1306, 0.8148], ["O", 0.8362, 0.4608, 0.6358], ["O", 0.9907, 0.7872, 0.5363], ["Zr", 0.6388, 0.6248, 0.5196], ["O", 0.7034, 0.5811, 0.5829], ["Zr", 0.69, 0.8248, 0.8298], ["O", 0.6189, 0.2317, 0.8082], ["O", 0.9898, 0.5956, 0.8752], ["O", 0.7167, 0.4285, 0.852], ["O", 0.6267, 0.0111, 0.7038], ["O", 0.4983, 0.7178, 0.5471], ["O", 0.1615, 0.5978, 0.6398], ["O", 0.4438, 0.6935, 0.8583], ["Zr", 0.0863, 0.4302, 0.8629], ["O", 0.4371, 0.201, 0.8805], ["O", 0.0181, 0.0235, 0.4829], ["O", 0.5926, 0.0862, 0.5999], ["O", 0.9922, 0.187, 0.9575], ["O", 0.6456, 0.9461, 0.8782], ["O", 0.3594, 0.0761, 0.8017], ["Zr", 0.7619, 0.6533, 0.6445], ["O", 0.7831, 0.9298, 0.7853], ["Zr", 0.5571, 0.1009, 0.8528], ["O", 0.1024, 0.3195, 0.6395], ["O", 0.8735, 0.6287, 0.7836], ["O", 0.4738, 0.2211, 0.5355], ["Zr", 0.7845, 0.0648, 0.7325], ["O", 0.4506, 0.6512, 0.6395], ["Zr", 0.0877, 0.6389, 0.523], ["O", 0.0754, 0.8388, 0.8241], ["Zr", 0.7542, 0.3623, 0.6806], ["O", 0.6946, 0.2917, 0.5676], ["O", 0.8778, 0.8735, 0.4415], ["O", 0.3366, 0.1585, 0.6021], ["Zr", 0.9908, 0.5035, 0.7633], ["O", 0.4891, 0.7047, 0.9565], ["O", 0.7319, 0.2162, 0.4797], ["Zr", 0.9683, 0.9795, 0.8051], ["O", 0.0437, 0.5931, 0.7081], ["O", 0.23, 0.0595, 0.9587], ["O", 0.3757, 0.409, 0.6132], ["O", 0.1243, 0.3544, 0.736], ["Zr", 0.0642, 0.2373, 0.6922], ["Zr", 0.3722, 0.6338, 0.9142], ["O", 0.0167, 0.9548, 0.9137], ["O", 0.8803, 0.2219, 0.6926], ["O", 0.2086, 0.7314, 0.4832], ["O", 0.8114, 0.0313, 0.5466], ["O", 0.8748, 0.3725, 0.9905], ["O", 0.373, 0.3725, 0.446], ["O", 0.7728, 0.7329, 0.7031], ["O", 0.1739, 0.2991, 0.9022], ["O", 0.7198, 0.163, 0.8793], ["Zr", 0.2755, 0.6779, 0.8254], ["O", 0.2354, 0.1857, 0.4705], ["O", 0.6468, 0.5376, 0.6853], ["O", 0.5559, 0.0258, 0.4847], ["O", 0.2359, 0.6037, 0.5612], ["Zr", 0.9988, 0.9244, 0.6739], ["O", 0.1624, 0.0587, 0.5523], ["O", 0.2411, 0.2724, 0.8137], ["P", 0.0757, 0.6681, 0.669], ["O", 0.7409, 0.5293, 0.9522], ["Zr", 0.8159, 0.5304, 0.8942], ["Zr", 0.8173, 0.4386, 0.5669], ["O", 0.7861, 0.9774, 0.9606], ["O", 0.8876, 0.3679, 0.4436], ["O", 0.3675, 0.8806, 0.9888], ["Zr", 0.8217, 0.0098, 0.9002], ["O", 0.8629, 0.8646, 0.8596], ["O", 0.8503, 0.1589, 0.7849], ["O", 0.1284, 0.0866, 0.7847], ["O", 0.043, 0.5356, 0.4737], ["O", 0.9546, 0.7126, 0.6458], ["O", 0.157, 0.5436, 0.796], ["O", 0.2075, 0.3381, 0.5465], ["O", 0.4804, 0.4808, 0.8923], ["O", 0.4345, 0.2823, 0.9638], ["O", 0.3157, 0.8791, 0.6055], ["O", 0.3925, 0.5384, 0.8008], ["O", 0.1327, 0.624, 0.9889], ["Zr", 0.1105, 0.1155, 0.9156], ["O", 0.1311, 0.0675, 0.6737], ["Zr", 0.2859, 0.189, 0.5315], ["O", 0.5286, 0.528, 0.4811], ["O", 0.3308, 0.8344, 0.7948], ["Zr", 0.7266, 0.6115, 0.7458], ["Zr", 0.9828, 0.9663, 0.5438], ["O", 0.2531, 0.5127, 0.8737], ["Zr", 0.3693, 0.7122, 0.5882], ["O", 0.6144, 0.6891, 0.7901], ["P", 0.4132, 0.9397, 0.7762], ["Zr", 0.501, 0.2539, 0.599], ["Zr", 0.5643, 0.5485, 0.8363], ["Zr", 0.4635, 0.4879, 0.664], ["O", 0.2221, 0.7389, 0.8882], ["O", 0.3054, 0.493, 0.957], ["O", 0.5316, 0.9455, 0.8082], ["O", 0.2067, 0.0806, 0.8594], ["Zr", 0.6619, 0.9691, 0.644], ["O", 0.3466, 0.4768, 0.7107], ["O", 0.7, 0.6618, 0.8666], ["O", 0.9651, 0.7373, 0.9476], ["O", 0.7088, 0.7438, 0.4788], ["O", 0.01, 0.4968, 0.5658], ["O", 0.8348, 0.4523, 0.7296], ["O", 0.9592, 0.9803, 0.7348], ["P", 0.5818, 0.3059, 0.7679], ["Zr", 0.3588, 0.3448, 0.9106], ["O", 0.976, 0.3769, 0.8115], ["O", 0.6165, 0.1292, 0.9873], ["Zr", 0.6614, 0.1284, 0.5292], ["O", 0.1331, 0.7915, 0.6831], ["O", 0.3808, 0.8799, 0.4516], ["Zr", 0.2149, 0.0227, 0.6135], ["O", 0.7801, 0.5035, 0.5115], ["O", 0.4449, 0.2941, 0.7601], ["O", 0.9463, 0.1132, 0.8589], ["O", 0.68, 0.8023, 0.6229], ["O", 0.9214, 0.3694, 0.8898], ["Zr", 0.8313, 0.2676, 0.8381], ["O", 0.8318, 0.9992, 0.6636], ["Zr", 0.0369, 0.7848, 0.8869], ["O", 0.6601, 0.2536, 0.7315], ["O", 0.6138, 0.443, 0.7755], ["O", 0.034, 0.953, 0.6094], ["Zr", 0.2915, 0.4147, 0.7662]]}, "definitions": "The barrier for holes is the channel's valence edge less the insulator's, and that for electrons is the insulator's conduction edge less the channel's. By our own rule, the glass's valence edge passes over one filled level for every 20 anions, which in oxides usually puts it 0.2 to 0.7 eV under the highest, and with nitrogen can put it further. Its conduction edge passes over up to as many empty levels that are spread over fewer than ten atoms.", "run_times": ["r²SCAN and HSE06 on the channel's crystal in our DFT code (8 atoms): 26 s on 16 vCPUs (Intel Xeon).", "melt, quench and vibrations of the glass with PET-MAD, 6 runs (107 atoms): 3,050 to 3,135 s each on 4 vCPUs (AMD EPYC).", "r²SCAN relaxation of the glass in our DFT code, 6 runs (107 atoms): 244 to 1,217 s each on 16 vCPUs (AMD EPYC, Intel Xeon).", "levels of the glass in our DFT code, once with HSE06 and twice with dielectric-dependent PBE0, 6 runs (107 atoms): 232 to 484 s each on 16 vCPUs (AMD EPYC, Intel Xeon).", "melt and quench of the insulator on the channel with PET-MAD, 10 runs (217 atoms): 578 to 1,418 s each on 16 vCPUs (AMD EPYC, Intel Xeon).", "r²SCAN relaxation of the stack in our DFT code, 10 runs (217 atoms): 130 to 360 s each on 16 vCPUs (AMD EPYC, Intel Xeon)."]}